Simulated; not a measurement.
{"formula": "Gd2Ru3Ge5", "space_group": "Ibam", "property": "orbital make-up of the electronic states", "method": {"name": "r²SCAN, with Löwdin's projections of the states", "program": "our DFT code", "known_error": "In our tests on 61 crystals, our DFT code and VASP agreed within 0.05 eV on a centre and 1 point on a share nine times in ten, but another choice of orbitals often changes a share by 10 to 60% of itself, and typically moves a centre by 0.1 eV, or by 0.3 for an early metal's d and 0.7 for a metal's p."}, "notes": ["Our DFT code projects the states on free atoms' orbitals, made orthogonal by Löwdin's method, and our own script averages over energy, so counts and shares are approximate.", "A shell's centre is the mean energy of the middle 80% of its filled states, over all its element's atoms, and its marks are the means around their 10% and 90% points. Its count includes its share of the bonds, so a formally empty shell has one too.", "r²SCAN puts Gd's filled 4f states about 3 eV too high, and its empty ones too low.", "Energies are from the Fermi level, and states are counted down to −12 eV, or −17 for Gd 5d, Ge 4s and Ge 4p. A shell may have gaps between its marks, so its centre is a mean and needn't be a level. Weight in a distant band can pull a mark far out, and the centre too.", "Densities of states are of both spins, and are converged to about 5%, except beside narrow peaks and in dips. Those at the Fermi level are averaged over about 0.1 eV, so beside a steep edge they take in its tail.", "The rest of the states lies in shells that aren't named, such as most elements' outer s, or in no orbital, as between the atoms. Most metals' empty p shells aren't projected on, so their neighbours' counts and shares take in part of that weight.", "The d shell of Gd is wide enough to take in part of the neighbours' states, so its weight in the filled states and at the Fermi level can be too high.", "These states are calculated without spin–orbit coupling, which would split Gd 4f.", "The remaining notes are on the crystal's structure and ground state.", "r²SCAN can choose the wrong magnetic order in a metal."], "caution": "The crystal's structure or ground state is in some doubt; see the notes after the results.", "values": {"filled_shells": {"Gd 5d": {"electrons_per_atom": 2.2, "centre_eV": -2.92, "lower_mark_eV": -8.5, "upper_mark_eV": -0.6}, "Gd 4f": {"electrons_per_atom": 7.1, "centre_eV": -5.34, "lower_mark_eV": -5.4, "upper_mark_eV": -5.3}, "Ru 4d": {"electrons_per_atom": 7.5, "centre_eV": -2.53, "lower_mark_eV": -5.0, "upper_mark_eV": -0.8}, "Ge 4s": {"electrons_per_atom": 1.3, "centre_eV": -9.17, "lower_mark_eV": -11.5, "upper_mark_eV": -4.9}, "Ge 4p": {"electrons_per_atom": 2.7, "centre_eV": -3.66, "lower_mark_eV": -7.3, "upper_mark_eV": -1.1}}, "states_at_the_fermi_level_per_eV_per_atom": 0.14, "mean_states_per_eV_per_atom_in_ranges_from_the_fermi_level": {"−1.5 to 0 eV": 0.64, "−0.3 to 0 eV": 0.31, "0 to 0.3 eV": 0.24, "0 to 1.5 eV": 0.43}, "shares_at_the_fermi_level_percent": {"Ru 4d": 44, "Ge 4p": 29, "Gd 5d": 17, "Ge 4s": 3, "Gd 4f": 2, "the rest": 5}, "states_at_the_fermi_level_per_eV_per_atom_of_its_element": {"Gd 5d": 0.12, "Gd 4f": 0.012, "Ru 4d": 0.2, "Ge 4s": 0.009, "Ge 4p": 0.081}}, "structure": {"cell": {"a": 9.851, "b": 12.428, "c": 5.782}, "sites": [["Gd", "8j", 0.2311, 0.3619, 0], ["Ru", "4a", 0, 0, 0.25], ["Ru", "8j", 0.0925, 0.6466, 0], ["Ge", "4b", 0.5, 0, 0.25], ["Ge", "8g", 0, 0.2085, 0.25], ["Ge", "8j", 0.1731, 0.0895, 0]], "relaxed_in": "r²SCAN", "starting_structure": "a calculated one from the Open Quantum Materials Database"}, "ground_state": {"method": "r²SCAN", "program": "our DFT code", "energy_above_hull_meV_per_atom": 0, "magnetic_order": "antiferromagnetic", "kind_of_order_is_decided_in_this_method": false}, "notes_on_the_results": {"notes": ["Within 1.5 eV of the Fermi level the density of states, per eV and atom and averaged over about 0.1 eV, is highest (0.99) at −1.30 eV. Within 1.5 eV of the Fermi level it is lowest (0.14) at the Fermi level.", "The remaining notes are on the crystal's structure and ground state.", "The magnetic order is undecided, since the lowest states are too close to rank with confidence."]}, "run_times": {"this_property": ["Our DFT code, r²SCAN single point with density of states (20 atoms, 7×7×7 k-mesh, 13×13×13 k-mesh for the density of states, spin-polarised): 14 min on 16 vCPUs (AMD EPYC)."]}}